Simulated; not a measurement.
{"formula": "LaCuS2", "space_group": "P2_1/c", "property": "point defect", "of": {"defect": "Mg on Cu's site"}, "method": {"name": "r²SCAN supercell at one k-point, searched from several starting structures in PBEsol, corrected for its size, and set against HSE06's band edges", "program": "VASP 6.6.1, with our DFT code for the band edges and the permittivity, and pydefect 0.10.1 for the correction", "known_error": "Twenty donors' levels were 0.15 eV from measured ones on average, but the seven deeper than 0.1 eV were 0.4 off and the worst 1.4; formation energies were 0.5 eV off for Schottky and Frenkel pairs, nearly all in halides, and a like calculation of neutral oxygen vacancies was 0.8 eV off."}, "notes": ["Charges from +1 to −1 were calculated, in a supercell of 48 atoms whose images lie 9.9 Å apart. There, at one mean-value k-point, away from Γ, VASP relaxed nine defect structures with PBEsol, and then, with r²SCAN, the best at each charge that the defect held. A relaxation stops, often at its first step in the second functional, once it is predicted to gain under 4 meV more in the first or 8 meV in the second, and that gain is counted. One that runs out of steps may have up to 50 meV left. The size correction (after Kumagai and Oba) uses a static permittivity of 16.2 to 20.0 by axis.", "Only the nearest neighbours are listed, so longer bonds may be left out.", "The remaining notes are on the crystal's structure and ground state.", "A real form can lie above another if it is made at high pressure or temperature. DFT can also misrank two forms, as r²SCAN puts rutile above anatase, and hcp Co above bcc.", "r²SCAN puts Cu's and Ag's filled d levels too high, so such a compound's gap is typically 0.6 to 1.1 eV too narrow, and can close."], "caution": "Some of these results are doubtful; see the notes after them.", "values": {"host_band_gap_eV": 2.19, "stable_charges": [1, 0], "further_charges_may_be_stable": true, "transition_levels": [{"charges": "+1/0", "above_valence_band_eV": 2.17, "below_conduction_band_eV": 0.02, "kind": "shallow donor"}], "formation_energy_with_fermi_level_at_valence_band_top_eV": {"+1": -0.07, "0": 2.1}, "formation_energy_with_fermi_level_in_mid_gap_eV": 1.02, "growth_for_these_energies": {"favours_the_defect": "most", "chemical_potentials_from_elements_at_0_K_eV": {"Mg": -2.38, "Cu": 0.0}, "in_equilibrium_with": ["elemental Cu", "solid La₂S₃ from the Materials Project", "solid MgS from the Materials Project"]}}, "structure": {"cell": {"a": 6.618, "b": 7.311, "c": 6.929, "beta": 98.05}, "sites": [["La", "4e", 0.1898, 0.0534, 0.301], ["Cu", "4e", 0.4258, 0.6608, 0.4496], ["S", "4e", 0.092, 0.7261, 0.4984], ["S", "4e", 0.4156, 0.1173, 0.725]], "relaxed_in": "r²SCAN", "starting_structure": "a measured one from the Crystallography Open Database"}, "ground_state": {"method": "r²SCAN", "program": "our DFT code", "energy_above_hull_meV_per_atom": 12, "magnetic_order": "none"}, "notes_on_the_results": {"notes": ["Aligned by the mean electrostatic potential, HSE06's valence-band top lies 0.55 eV below r²SCAN's, and its conduction-band bottom 0.10 eV above r²SCAN's, whose gap is 1.55 eV with the supercell's settings. Unless it is said below, a deep level stays put while those edges move, so its depth changes by that edge's shift.", "The level (+1/0) is shallow: no deeper state of its electron was found by a search that began in PBEsol, and a hydrogen-like model with a calculated band mass of 0.6 free-electron masses binds it by roughly 0.024 eV.", "At a charge of +1, it has 4 S at 2.36 to 2.56 Å and 1 Cu at 2.86 Å, where Cu had 4 S at 2.33 to 2.56 Å and 1 Cu at 2.61 Å, and lies 0.4 Å off the site.", "Much of the conduction-band bottom lies on La, whose 4f levels r²SCAN misplaces, so the defect's levels are less sure than usual. At a charge of −1 the extra electrons spread widely from each of the search's usual starting structures that settled in PBEsol, whose conduction band lies too low. So four distorted starting structures were relaxed again at a k-point where that band lies 0.16 eV higher. None gave a settled structure with those electrons localised in the gap. A DX centre isn't ruled out.", "With the Fermi level at the valence-band top, the formation energy is 4.43 eV at a charge of −1. By these runs that charge is never stable, and in a larger cell the defect may not keep it.", "With the Fermi level less than 0.07 eV above the valence-band top its energy is below zero, so it would form until it had pushed the Fermi level back.", "The remaining notes are on the crystal's structure and ground state.", "The crystal lies 12 meV per atom above another structure of this formula, one from our own calculations in space group Pnma."]}, "run_times": {"this_property": ["Our DFT code, r²SCAN single point (16 atoms, 36 k-points): 17 s on 4 vCPUs (AMD EPYC).", "Our DFT code, HSE06 single point (16 atoms, 36 k-points): 2.6 min on 16 vCPUs (AMD EPYC).", "Our DFT code, r²SCAN single point with band energies (16 atoms, 60 k-points, bands at 4 k-points): 18 s on 4 vCPUs (AMD EPYC).", "Our DFT code, r²SCAN DFPT Γ-point phonons, permittivity and Born charges with their ground state (16 atoms, 48 k-points, 5×5×5 k-mesh for the density and further k-points of its own for the field's response): 2.1 min on 16 vCPUs (AMD EPYC).", "pydefect, finite-size charge corrections, 8 runs: 2 to 3 s each on 4 vCPUs, summing to 17 s.", "Its runs, timed or not, include those on the perfect crystal, and any on an element, but not those behind its hull of competing phases."]}}